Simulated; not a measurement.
{"material": "amorphous Al₀.₆Ti₀.₄O₁.₇ on 4H-SiC", "family": "amorphous insulators on GaN and silicon carbide", "design": {"channel": "4H-SiC", "host": "Al", "guest": "Ti", "share": 0.4, "nitrogen": 0}, "what": "one periodic stack of partly crystallised Al₀.₆Ti₀.₄O₁.₇ and 4H-SiC(0001), with two interfaces", "formula": "Al24Ti16C120H24O80Si120", "method": "Quenched from the melt with the learned potential PET-MAD, and partly relaxed in r²SCAN with the channel's inner planes held. The barriers use this stack's line-up, HSE06 edges for the channel, and dielectric-dependent PBE0 edges for the vibrating glass. The channel is two mirrored halves, whose backs are capped with hydrogen and face each other across a gap.", "check_against_measurements": {"summary": "Barriers for holes were compared with 18 photoemission values from three groups, mostly of simple oxides on GaN. A change of insulator within one group's values was 0.63 eV off, against 1.03 eV for predicting no change, but among the metal oxides alone it was hardly better than predicting no change. Barriers for electrons failed the same check (1.6 eV off, no better than no change), and oxynitrides, the interface's own dipole and the other properties are unchecked.", "properties": {"barrier for holes": {"bar": "missed, with an error in a change of 0.63 eV, where 0.5 was allowed and predicting no change gives 1.03", "least_change_taken_as_resolved": "0.65 eV"}}, "failed": {"barrier for electrons": "an error in a change of 1.63 eV, against a bar of 0.50 and 1.60 for predicting no change"}}, "known_limit": "Against 12 measured cases on GaN and SiC, ten of this method's conduction edges were within about 0.8 eV, as often high as low. MgO's was about 3 eV too low, and that of an oxide of Al and Ti 1.5 eV too high. So a change in the barrier for electrons between insulators was no better than predicting none.", "caveats": ["By our own rule, a cell is partly crystallised if its cations' strongest Bragg peak is over half a perfect crystal's. Glassy ones have 0.15 to 0.4 of it, and some lie between.", "The hybrid's gaps of these glasses can miss those of real films by about 2 eV either way. Silica's is 9.9 eV against a measured 8.9 (Afanas'ev and Stesmans, 2000), and MgO's barriers on GaN are 2.3 eV for holes and 0.1 for electrons, against a measured 1.2 and 2.8 (Supardan and colleagues, 2019)."], "why_null": "On GaN, this method put the conduction edge about 3 eV too low for MgO, and 1.5 eV too high for an oxide of Al and Ti, so it gives no barrier for electrons for insulators like those.", "against_photoemission": "This very pair wasn't compared. In the check's Al₂O₃ on 4H-SiC, the insulator's conduction edge over the channel's valence edge is 0.82 eV below one group's measured value, and the barrier for holes is 0.71 eV above one group's measured value. This design may miss by another amount.", "quench_ps": 13.8, "partly_crystallised": true, "strongest_bragg_peak_of_the_cations": 0.555, "barriers_ev": {"electrons": null, "holes": 2.241}, "r2scan_gap_at_one_k_point_ev": 1.676, "largest_force_left_ev_angstrom": 0.08, "structure_from_learned_potential": {"lattice_angstrom": [[9.228, 5.328, 0.0], [-9.228, 5.328, 0.0], [0.0, 0.0, 44.787]], "sites_fractional": [["Si", 0.0003, 0.5067, 0.6129], ["Si", 0.1654, 0.8425, 0.6131], ["Si", 0.9972, 0.0031, 0.6116], ["Si", 0.1631, 0.3378, 0.6121], ["Si", 0.3321, 0.6668, 0.6127], ["Si", 0.3341, 0.1716, 0.6128], ["Si", 0.4994, 0.5034, 0.6116], ["Si", 0.663, 0.8338, 0.6111], ["Si", 0.5022, 0.0034, 0.6124], ["Si", 0.664, 0.3366, 0.6119], ["Si", 0.8318, 0.6754, 0.6134], ["Si", 0.8319, 0.171, 0.6123], ["C", 0.1682, 0.6743, 0.5991], ["C", 0.335, 0.0049, 0.5988], ["C", 0.1658, 0.1701, 0.5989], ["C", 0.3304, 0.5009, 0.5976], ["C", 0.4973, 0.8342, 0.5981], ["C", 0.498, 0.3359, 0.5978], ["C", 0.6653, 0.6697, 0.5971], ["C", 0.8307, 0.0026, 0.5981], ["C", 0.6671, 0.1707, 0.5979], ["C", 0.832, 0.5055, 0.5995], ["C", 0.9996, 0.8383, 0.5977], ["C", 0.9971, 0.3366, 0.5978], ["Si", 0.1672, 0.6684, 0.5564], ["Si", 0.3336, 0.0007, 0.5562], ["Si", 0.1668, 0.1673, 0.5561], ["Si", 0.3326, 0.5, 0.5558], ["Si", 0.499, 0.833, 0.5558], ["Si", 0.4994, 0.3335, 0.5558], ["Si", 0.6666, 0.6671, 0.5556], ["Si", 0.8328, 0.0002, 0.5557], ["Si", 0.667, 0.1675, 0.5558], ["Si", 0.8331, 0.5012, 0.5565], ["Si", 0.9998, 0.8339, 0.5558], ["Si", 0.9992, 0.3338, 0.5559], ["C", 0.1667, 0.5, 0.5417], ["C", 0.3333, 0.8333, 0.5417], ["C", 0.1667, 1.0, 0.5417], ["C", 0.3333, 0.3333, 0.5417], ["C", 0.5, 0.6667, 0.5417], ["C", 0.5, 0.1667, 0.5417], ["C", 0.6667, 0.5, 0.5417], ["C", 0.8333, 0.8333, 0.5417], ["C", 0.6667, 1.0, 0.5417], ["C", 0.8333, 0.3333, 0.5417], ["C", 0.0, 0.6667, 0.5417], ["C", 0.0, 0.1667, 0.5417], ["Si", 0.1667, 0.5, 0.4994], ["Si", 0.3333, 0.8333, 0.4994], ["Si", 0.1667, 1.0, 0.4994], ["Si", 0.3333, 0.3333, 0.4994], ["Si", 0.5, 0.6667, 0.4994], ["Si", 0.5, 0.1667, 0.4994], ["Si", 0.6667, 0.5, 0.4994], ["Si", 0.8333, 0.8333, 0.4994], ["Si", 0.6667, 1.0, 0.4994], ["Si", 0.8333, 0.3333, 0.4994], ["Si", 0.0, 0.6667, 0.4994], ["Si", 0.0, 0.1667, 0.4994], ["C", 0.1667, 0.6667, 0.4854], ["C", 0.3333, 0.0, 0.4854], ["C", 0.1667, 0.1667, 0.4854], ["C", 0.3333, 0.5, 0.4854], ["C", 0.5, 0.8333, 0.4854], ["C", 0.5, 0.3333, 0.4854], ["C", 0.6667, 0.6667, 0.4854], ["C", 0.8333, 0.0, 0.4854], ["C", 0.6667, 0.1667, 0.4854], ["C", 0.8333, 0.5, 0.4854], ["C", 0.0, 0.8333, 0.4854], ["C", 0.0, 0.3333, 0.4854], ["Si", 0.1667, 0.6667, 0.4432], ["Si", 0.3333, 0.0, 0.4432], ["Si", 0.1667, 0.1667, 0.4432], ["Si", 0.3333, 0.5, 0.4432], ["Si", 0.5, 0.8333, 0.4432], ["Si", 0.5, 0.3333, 0.4432], ["Si", 0.6667, 0.6667, 0.4432], ["Si", 0.8333, 0.0, 0.4432], ["Si", 0.6667, 0.1667, 0.4432], ["Si", 0.8333, 0.5, 0.4432], ["Si", 0.0, 0.8333, 0.4432], ["Si", 0.0, 0.3333, 0.4432], ["C", 1.0, 0.5, 0.4293], ["C", 0.1667, 0.8333, 0.4293], ["C", 0.0, 0.0, 0.4293], ["C", 0.1667, 0.3333, 0.4293], ["C", 0.3333, 0.6667, 0.4293], ["C", 0.3333, 0.1667, 0.4293], ["C", 0.5, 0.5, 0.4293], ["C", 0.6667, 0.8333, 0.4293], ["C", 0.5, 1.0, 0.4293], ["C", 0.6667, 0.3333, 0.4293], ["C", 0.8333, 0.6667, 0.4293], ["C", 0.8333, 0.1667, 0.4293], ["Si", 1.0, 0.5, 0.387], ["Si", 0.1667, 0.8333, 0.387], ["Si", 0.0, 0.0, 0.387], ["Si", 0.1667, 0.3333, 0.387], ["Si", 0.3333, 0.6667, 0.387], ["Si", 0.3333, 0.1667, 0.387], ["Si", 0.5, 0.5, 0.387], ["Si", 0.6667, 0.8333, 0.387], ["Si", 0.5, 1.0, 0.387], ["Si", 0.6667, 0.3333, 0.387], ["Si", 0.8333, 0.6667, 0.387], ["Si", 0.8333, 0.1667, 0.387], ["C", 0.1667, 0.6667, 0.3729], ["C", 0.3333, 0.0, 0.3729], ["C", 0.1667, 0.1667, 0.3729], ["C", 0.3333, 0.5, 0.3729], ["C", 0.5, 0.8333, 0.3729], ["C", 0.5, 0.3333, 0.3729], ["C", 0.6667, 0.6667, 0.3729], ["C", 0.8333, 0.0, 0.3729], ["C", 0.6667, 0.1667, 0.3729], ["C", 0.8333, 0.5, 0.3729], ["C", 0.0, 0.8333, 0.3729], ["C", 0.0, 0.3333, 0.3729], ["H", 0.1667, 0.6667, 0.349], ["H", 0.3333, 0.0, 0.349], ["H", 0.1667, 0.1667, 0.349], ["H", 0.3333, 0.5, 0.349], ["H", 0.5, 0.8333, 0.349], ["H", 0.5, 0.3333, 0.349], ["H", 0.6667, 0.6667, 0.349], ["H", 0.8333, 0.0, 0.349], ["H", 0.6667, 0.1667, 0.349], ["H", 0.8333, 0.5, 0.349], ["H", 0.0, 0.8333, 0.349], ["H", 0.0, 0.3333, 0.349], ["Si", 0.9998, 0.5054, 0.9998], ["Si", 0.1648, 0.8329, 0.0003], ["Si", 0.0004, 0.0028, 0.0014], ["Si", 0.1703, 0.3396, 0.9994], ["Si", 0.3307, 0.6681, 0.9994], ["Si", 0.3295, 0.1625, 0.9991], ["Si", 0.5004, 0.5063, 0.999], ["Si", 0.6688, 0.8345, 0.0007], ["Si", 0.502, 0.0073, 0.9992], ["Si", 0.6746, 0.3355, 0.0014], ["Si", 0.8281, 0.6631, 0.0], ["Si", 0.8291, 0.1634, 1.0], ["C", 0.1671, 0.6688, 0.0145], ["C", 0.3321, 0.9996, 0.014], ["C", 0.168, 0.1705, 0.0136], ["C", 0.3349, 0.5041, 0.0142], ["C", 0.5, 0.8363, 0.0123], ["C", 0.5001, 0.3343, 0.0112], ["C", 0.6655, 0.6672, 0.0147], ["C", 0.8337, 0.0008, 0.015], ["C", 0.667, 0.1668, 0.0153], ["C", 0.8351, 0.5035, 0.0154], ["C", 0.9978, 0.833, 0.0133], ["C", 0.9988, 0.3344, 0.0122], ["Si", 0.1669, 0.667, 0.0563], ["Si", 0.3332, 0.9999, 0.0561], ["Si", 0.1671, 0.1676, 0.0561], ["Si", 0.3338, 0.501, 0.0561], ["Si", 0.4998, 0.8339, 0.0555], ["Si", 0.4997, 0.3335, 0.0553], ["Si", 0.6663, 0.6665, 0.0564], ["Si", 0.8333, 0.0001, 0.0566], ["Si", 0.6668, 0.1664, 0.0567], ["Si", 0.8339, 0.5008, 0.0567], ["Si", 0.9994, 0.8329, 0.056], ["Si", 0.9997, 0.3335, 0.0555], ["C", 0.1667, 0.5, 0.0702], ["C", 0.3333, 0.8333, 0.0702], ["C", 0.1667, 1.0, 0.0702], ["C", 0.3333, 0.3333, 0.0702], ["C", 0.5, 0.6667, 0.0702], ["C", 0.5, 0.1667, 0.0702], ["C", 0.6667, 0.5, 0.0702], ["C", 0.8333, 0.8333, 0.0702], ["C", 0.6667, 1.0, 0.0702], ["C", 0.8333, 0.3333, 0.0702], ["C", 0.0, 0.6667, 0.0702], ["C", 0.0, 0.1667, 0.0702], ["Si", 0.1667, 0.5, 0.1124], ["Si", 0.3333, 0.8333, 0.1124], ["Si", 0.1667, 1.0, 0.1124], ["Si", 0.3333, 0.3333, 0.1124], ["Si", 0.5, 0.6667, 0.1124], ["Si", 0.5, 0.1667, 0.1124], ["Si", 0.6667, 0.5, 0.1124], ["Si", 0.8333, 0.8333, 0.1124], ["Si", 0.6667, 1.0, 0.1124], ["Si", 0.8333, 0.3333, 0.1124], ["Si", 0.0, 0.6667, 0.1124], ["Si", 0.0, 0.1667, 0.1124], ["C", 0.1667, 0.6667, 0.1265], ["C", 0.3333, 0.0, 0.1265], ["C", 0.1667, 0.1667, 0.1265], ["C", 0.3333, 0.5, 0.1265], ["C", 0.5, 0.8333, 0.1265], ["C", 0.5, 0.3333, 0.1265], ["C", 0.6667, 0.6667, 0.1265], ["C", 0.8333, 0.0, 0.1265], ["C", 0.6667, 0.1667, 0.1265], ["C", 0.8333, 0.5, 0.1265], ["C", 0.0, 0.8333, 0.1265], ["C", 0.0, 0.3333, 0.1265], ["Si", 0.1667, 0.6667, 0.1687], ["Si", 0.3333, 0.0, 0.1687], ["Si", 0.1667, 0.1667, 0.1687], ["Si", 0.3333, 0.5, 0.1687], ["Si", 0.5, 0.8333, 0.1687], ["Si", 0.5, 0.3333, 0.1687], ["Si", 0.6667, 0.6667, 0.1687], ["Si", 0.8333, 0.0, 0.1687], ["Si", 0.6667, 0.1667, 0.1687], ["Si", 0.8333, 0.5, 0.1687], ["Si", 0.0, 0.8333, 0.1687], ["Si", 0.0, 0.3333, 0.1687], ["C", 1.0, 0.5, 0.1826], ["C", 0.1667, 0.8333, 0.1826], ["C", 0.0, 0.0, 0.1826], ["C", 0.1667, 0.3333, 0.1826], ["C", 0.3333, 0.6667, 0.1826], ["C", 0.3333, 0.1667, 0.1826], ["C", 0.5, 0.5, 0.1826], ["C", 0.6667, 0.8333, 0.1826], ["C", 0.5, 1.0, 0.1826], ["C", 0.6667, 0.3333, 0.1826], ["C", 0.8333, 0.6667, 0.1826], ["C", 0.8333, 0.1667, 0.1826], ["Si", 1.0, 0.5, 0.2249], ["Si", 0.1667, 0.8333, 0.2249], ["Si", 0.0, 0.0, 0.2249], ["Si", 0.1667, 0.3333, 0.2249], ["Si", 0.3333, 0.6667, 0.2249], ["Si", 0.3333, 0.1667, 0.2249], ["Si", 0.5, 0.5, 0.2249], ["Si", 0.6667, 0.8333, 0.2249], ["Si", 0.5, 1.0, 0.2249], ["Si", 0.6667, 0.3333, 0.2249], ["Si", 0.8333, 0.6667, 0.2249], ["Si", 0.8333, 0.1667, 0.2249], ["C", 0.1667, 0.6667, 0.239], ["C", 0.3333, 0.0, 0.239], ["C", 0.1667, 0.1667, 0.239], ["C", 0.3333, 0.5, 0.239], ["C", 0.5, 0.8333, 0.239], ["C", 0.5, 0.3333, 0.239], ["C", 0.6667, 0.6667, 0.239], ["C", 0.8333, 0.0, 0.239], ["C", 0.6667, 0.1667, 0.239], ["C", 0.8333, 0.5, 0.239], ["C", 0.0, 0.8333, 0.239], ["C", 0.0, 0.3333, 0.239], ["H", 0.1667, 0.6667, 0.2628], ["H", 0.3333, 0.0, 0.2628], ["H", 0.1667, 0.1667, 0.2628], ["H", 0.3333, 0.5, 0.2628], ["H", 0.5, 0.8333, 0.2628], ["H", 0.5, 0.3333, 0.2628], ["H", 0.6667, 0.6667, 0.2628], ["H", 0.8333, 0.0, 0.2628], ["H", 0.6667, 0.1667, 0.2628], ["H", 0.8333, 0.5, 0.2628], ["H", 0.0, 0.8333, 0.2628], ["H", 0.0, 0.3333, 0.2628], ["O", 0.8349, 0.7062, 0.6486], ["O", 0.1172, 0.156, 0.6961], ["O", 0.1905, 0.5015, 0.7526], ["O", 0.6102, 0.156, 0.697], ["O", 0.8086, 0.1302, 0.9638], ["O", 0.07, 0.0522, 0.7623], ["Al", 0.0003, 0.3803, 0.734], ["O", 0.463, 0.8337, 0.8646], ["O", 0.602, 0.3459, 0.9233], ["O", 0.9991, 0.009, 0.9644], ["Al", 0.1358, 0.9365, 0.8651], ["O", 0.4231, 0.5406, 0.8547], ["Al", 0.6697, 0.6779, 0.9397], ["O", 0.1209, 0.4258, 0.8127], ["O", 0.5331, 0.7178, 0.7451], ["Al", 0.803, 0.4873, 0.774], ["Al", 0.6644, 0.0402, 0.6739], ["O", 0.655, 0.8284, 0.6485], ["Al", 0.8337, 0.7507, 0.8889], ["Ti", 0.2956, 0.4443, 0.7835], ["Ti", 0.1018, 0.5938, 0.8148], ["O", 0.3962, 0.5612, 0.7014], ["O", 0.3093, 0.9514, 0.8619], ["O", 0.6423, 0.3261, 0.6483], ["O", 0.6345, 0.064, 0.9015], ["O", 0.0183, 0.5167, 0.6483], ["O", 0.1442, 0.3405, 0.6488], ["O", 0.7408, 0.1316, 0.7839], ["O", 0.1581, 0.0402, 0.9021], ["Al", 0.1384, 0.1999, 0.8986], ["O", 0.2876, 0.8385, 0.9177], ["O", 0.1615, 0.8273, 0.9631], ["O", 0.3347, 0.1726, 0.6501], ["O", 0.3823, 0.4085, 0.7513], ["O", 0.1996, 0.6394, 0.6999], ["O", 0.7321, 0.7894, 0.8615], ["Ti", 0.8596, 0.0086, 0.9419], ["Al", 0.8331, 0.1921, 0.8892], ["Al", 0.3377, 0.3517, 0.8458], ["O", 0.8127, 0.0044, 0.6929], ["O", 0.3034, 0.129, 0.9628], ["O", 0.9458, 0.5888, 0.8003], ["Al", 0.9994, 0.2005, 0.673], ["O", 0.3097, 0.6568, 0.9626], ["Ti", 0.5178, 0.5153, 0.7245], ["O", 0.7408, 0.5952, 0.911], ["O", 0.2778, 0.2885, 0.808], ["O", 0.6664, 0.7156, 0.6956], ["Al", 0.5994, 0.1692, 0.7888], ["Al", 0.6662, 0.8545, 0.7183], ["O", 0.661, 0.3474, 0.7929], ["Al", 0.335, 0.9299, 0.7802], ["Ti", 0.9943, 0.0436, 0.727], ["Ti", 0.3238, 0.4976, 0.9353], ["O", 0.232, 0.9933, 0.7959], ["O", 0.9893, 0.1407, 0.8086], ["Al", 0.4323, 0.9516, 0.8917], ["Al", 0.1636, 0.6675, 0.9397], ["O", 0.3322, 0.8349, 0.7452], ["O", 0.8533, 0.0993, 0.8564], ["Al", 0.0692, 0.5279, 0.8848], ["Ti", 0.8581, 0.0712, 0.777], ["O", 0.1594, 0.2727, 0.8624], ["Al", 0.8285, 0.8371, 0.6718], ["Ti", 0.6459, 0.719, 0.7775], ["Ti", 0.6243, 0.185, 0.934], ["Ti", 0.2502, 0.9887, 0.9338], ["Al", 0.86, 0.9537, 0.8379], ["O", 0.2724, 0.7621, 0.804], ["O", 0.9993, 0.5947, 0.9131], ["O", 0.4256, 0.1046, 0.912], ["O", 0.05, 0.9903, 0.8379], ["O", 0.1965, 0.3643, 0.9633], ["O", 0.3368, 0.6463, 0.6497], ["O", 0.1609, 0.8759, 0.6493], ["O", 0.2013, 0.5372, 0.9128], ["O", 0.4837, 0.009, 0.8092], ["O", 0.8313, 0.1623, 0.6499], ["Al", 0.0165, 0.2689, 0.8394], ["O", 0.9916, 0.7784, 0.876], ["O", 0.8008, 0.6396, 0.9637], ["O", 0.8875, 0.4397, 0.7466], ["O", 0.4311, 0.2832, 0.8637], ["O", 0.533, 0.3796, 0.7032], ["O", 0.8069, 0.8503, 0.918], ["O", 0.4802, 0.0952, 0.7566], ["O", 0.0282, 0.3562, 0.6956], ["O", 0.7929, 0.9107, 0.7479], ["O", 0.1411, 0.6383, 0.8538], ["O", 0.5032, 0.5138, 0.6474], ["Ti", 0.8194, 0.4902, 0.9325], ["O", 0.5379, 0.8977, 0.7032], ["Al", 0.1472, 0.5063, 0.6705], ["Ti", 0.5309, 0.7034, 0.8728], ["O", 0.7178, 0.3373, 0.9666], ["O", 0.9613, 0.1529, 0.9119], ["O", 0.6985, 0.5954, 0.762], ["O", 0.5105, 0.039, 0.9633], ["O", 0.4602, 0.5963, 0.7961], ["Al", 0.5041, 0.6538, 0.6678], ["Al", 0.1406, 0.0856, 0.8012], ["Al", 0.3719, 0.8749, 0.8348], ["O", 0.0063, 0.5339, 0.9639], ["O", 0.9864, 0.8879, 0.6991], ["O", 0.9902, 0.0098, 0.649], ["O", 0.814, 0.3134, 0.9172], ["O", 0.5035, 0.5345, 0.9622], ["O", 0.687, 0.8322, 0.9643], ["Al", 0.4481, 0.2843, 0.9011], ["O", 0.9555, 0.1967, 0.744], ["O", 0.328, 0.0527, 0.6998], ["Ti", 0.5095, 0.2394, 0.6772], ["O", 0.7609, 0.876, 0.8038], ["Ti", 0.4506, 0.0096, 0.7206], ["Ti", 0.1559, 0.0016, 0.6767], ["Ti", 0.3153, 0.6606, 0.7284], ["O", 0.3127, 0.332, 0.9143], ["O", 0.5223, 0.0106, 0.6483], ["O", 0.5124, 0.6516, 0.913], ["O", 0.9594, 0.3563, 0.8681]]}, "structure_after_r2scan": {"lattice_angstrom": [[9.228, 5.328, 0.0], [-9.228, 5.328, 0.0], [0.0, 0.0, 44.787]], "sites_fractional": [["Si", 0.0004, 0.5028, 0.6129], ["Si", 0.1653, 0.8383, 0.6123], ["Si", 0.9981, 0.0005, 0.6115], ["Si", 0.1641, 0.3348, 0.6117], ["Si", 0.3313, 0.6638, 0.6124], ["Si", 0.3346, 0.1681, 0.6126], ["Si", 0.4997, 0.5013, 0.6111], ["Si", 0.6626, 0.8322, 0.6107], ["Si", 0.5018, 0.001, 0.6122], ["Si", 0.6652, 0.334, 0.6116], ["Si", 0.8321, 0.6729, 0.6127], ["Si", 0.8325, 0.1669, 0.6123], ["C", 0.1674, 0.6707, 0.599], ["C", 0.3349, 0.002, 0.5986], ["C", 0.1667, 0.1677, 0.599], ["C", 0.3306, 0.4987, 0.5974], ["C", 0.4967, 0.8322, 0.598], ["C", 0.4987, 0.3336, 0.5979], ["C", 0.6655, 0.6682, 0.597], ["C", 0.8313, 0.9998, 0.5981], ["C", 0.6678, 0.1681, 0.5979], ["C", 0.8327, 0.5032, 0.5995], ["C", 0.9999, 0.836, 0.5975], ["C", 0.9974, 0.3335, 0.5979], ["Si", 0.1671, 0.6677, 0.5563], ["Si", 0.3337, 0.0002, 0.5561], ["Si", 0.167, 0.1669, 0.556], ["Si", 0.3325, 0.4996, 0.5556], ["Si", 0.4988, 0.8326, 0.5557], ["Si", 0.4994, 0.3331, 0.5558], ["Si", 0.6666, 0.667, 0.5555], ["Si", 0.8329, 0.9997, 0.5557], ["Si", 0.6673, 0.1671, 0.5558], ["Si", 0.8332, 0.5007, 0.5565], ["Si", 0.9999, 0.8337, 0.5557], ["Si", 0.999, 0.3332, 0.5559], ["C", 0.1667, 0.5, 0.5417], ["C", 0.3333, 0.8333, 0.5417], ["C", 0.1667, 1.0, 0.5417], ["C", 0.3333, 0.3333, 0.5417], ["C", 0.5, 0.6667, 0.5417], ["C", 0.5, 0.1667, 0.5417], ["C", 0.6667, 0.5, 0.5417], ["C", 0.8333, 0.8333, 0.5417], ["C", 0.6667, 1.0, 0.5417], ["C", 0.8333, 0.3333, 0.5417], ["C", 0.0, 0.6667, 0.5417], ["C", 0.0, 0.1667, 0.5417], ["Si", 0.1667, 0.5, 0.4994], ["Si", 0.3333, 0.8333, 0.4994], ["Si", 0.1667, 1.0, 0.4994], ["Si", 0.3333, 0.3333, 0.4994], ["Si", 0.5, 0.6667, 0.4994], ["Si", 0.5, 0.1667, 0.4994], ["Si", 0.6667, 0.5, 0.4994], ["Si", 0.8333, 0.8333, 0.4994], ["Si", 0.6667, 1.0, 0.4994], ["Si", 0.8333, 0.3333, 0.4994], ["Si", 0.0, 0.6667, 0.4994], ["Si", 0.0, 0.1667, 0.4994], ["C", 0.1667, 0.6667, 0.4854], ["C", 0.3333, 0.0, 0.4854], ["C", 0.1667, 0.1667, 0.4854], ["C", 0.3333, 0.5, 0.4854], ["C", 0.5, 0.8333, 0.4854], ["C", 0.5, 0.3333, 0.4854], ["C", 0.6667, 0.6667, 0.4854], ["C", 0.8333, 0.0, 0.4854], ["C", 0.6667, 0.1667, 0.4854], ["C", 0.8333, 0.5, 0.4854], ["C", 0.0, 0.8333, 0.4854], ["C", 0.0, 0.3333, 0.4854], ["Si", 0.1667, 0.6667, 0.4432], ["Si", 0.3333, 0.0, 0.4432], ["Si", 0.1667, 0.1667, 0.4432], ["Si", 0.3333, 0.5, 0.4432], ["Si", 0.5, 0.8333, 0.4432], ["Si", 0.5, 0.3333, 0.4432], ["Si", 0.6667, 0.6667, 0.4432], ["Si", 0.8333, 0.0, 0.4432], ["Si", 0.6667, 0.1667, 0.4432], ["Si", 0.8333, 0.5, 0.4432], ["Si", 0.0, 0.8333, 0.4432], ["Si", 0.0, 0.3333, 0.4432], ["C", 1.0, 0.5, 0.4293], ["C", 0.1667, 0.8333, 0.4293], ["C", 0.0, 0.0, 0.4293], ["C", 0.1667, 0.3333, 0.4293], ["C", 0.3333, 0.6667, 0.4293], ["C", 0.3333, 0.1667, 0.4293], ["C", 0.5, 0.5, 0.4293], ["C", 0.6667, 0.8333, 0.4293], ["C", 0.5, 1.0, 0.4293], ["C", 0.6667, 0.3333, 0.4293], ["C", 0.8333, 0.6667, 0.4293], ["C", 0.8333, 0.1667, 0.4293], ["Si", 1.0, 0.5, 0.387], ["Si", 0.1667, 0.8333, 0.387], ["Si", 0.0, 0.0, 0.387], ["Si", 0.1667, 0.3333, 0.387], ["Si", 0.3333, 0.6667, 0.387], ["Si", 0.3333, 0.1667, 0.387], ["Si", 0.5, 0.5, 0.387], ["Si", 0.6667, 0.8333, 0.387], ["Si", 0.5, 1.0, 0.387], ["Si", 0.6667, 0.3333, 0.387], ["Si", 0.8333, 0.6667, 0.387], ["Si", 0.8333, 0.1667, 0.387], ["C", 0.1667, 0.6667, 0.3729], ["C", 0.3333, 0.0, 0.3729], ["C", 0.1667, 0.1667, 0.3729], ["C", 0.3333, 0.5, 0.3729], ["C", 0.5, 0.8333, 0.3729], ["C", 0.5, 0.3333, 0.3729], ["C", 0.6667, 0.6667, 0.3729], ["C", 0.8333, 0.0, 0.3729], ["C", 0.6667, 0.1667, 0.3729], ["C", 0.8333, 0.5, 0.3729], ["C", 0.0, 0.8333, 0.3729], ["C", 0.0, 0.3333, 0.3729], ["H", 0.1667, 0.6667, 0.349], ["H", 0.3333, 0.0, 0.349], ["H", 0.1667, 0.1667, 0.349], ["H", 0.3333, 0.5, 0.349], ["H", 0.5, 0.8333, 0.349], ["H", 0.5, 0.3333, 0.349], ["H", 0.6667, 0.6667, 0.349], ["H", 0.8333, 0.0, 0.349], ["H", 0.6667, 0.1667, 0.349], ["H", 0.8333, 0.5, 0.349], ["H", 0.0, 0.8333, 0.349], ["H", 0.0, 0.3333, 0.349], ["Si", 0.0, 0.5019, 0.9997], ["Si", 0.1657, 0.8296, 0.0003], ["Si", 0.0007, 0.0, 0.0014], ["Si", 0.1709, 0.3355, 0.9993], ["Si", 0.3313, 0.6639, 0.9995], ["Si", 0.3303, 0.1596, 0.999], ["Si", 0.5011, 0.5023, 0.9993], ["Si", 0.6688, 0.8309, 0.0003], ["Si", 0.5017, 0.0036, 0.9993], ["Si", 0.6762, 0.3325, 0.0011], ["Si", 0.8287, 0.6599, 0.0001], ["Si", 0.8285, 0.1597, 0.9995], ["C", 0.1675, 0.6657, 0.0144], ["C", 0.3323, 0.9967, 0.014], ["C", 0.1685, 0.1673, 0.0136], ["C", 0.3351, 0.5005, 0.0142], ["C", 0.5004, 0.8333, 0.012], ["C", 0.5014, 0.3313, 0.011], ["C", 0.666, 0.6646, 0.0147], ["C", 0.8336, 0.9979, 0.0148], ["C", 0.6669, 0.1636, 0.0151], ["C", 0.8357, 0.5006, 0.0153], ["C", 0.9986, 0.8304, 0.013], ["C", 0.999, 0.3311, 0.0118], ["Si", 0.1669, 0.6665, 0.0562], ["Si", 0.3332, 0.9993, 0.0561], ["Si", 0.1672, 0.1671, 0.056], ["Si", 0.3338, 0.5003, 0.0561], ["Si", 0.4999, 0.8334, 0.0555], ["Si", 0.5, 0.3328, 0.0553], ["Si", 0.6663, 0.6662, 0.0564], ["Si", 0.8331, 0.9997, 0.0565], ["Si", 0.6668, 0.1658, 0.0565], ["Si", 0.834, 0.5003, 0.0566], ["Si", 0.9994, 0.8324, 0.0559], ["Si", 0.9995, 0.3327, 0.0553], ["C", 0.1667, 0.5, 0.0702], ["C", 0.3333, 0.8333, 0.0702], ["C", 0.1667, 1.0, 0.0702], ["C", 0.3333, 0.3333, 0.0702], ["C", 0.5, 0.6667, 0.0702], ["C", 0.5, 0.1667, 0.0702], ["C", 0.6667, 0.5, 0.0702], ["C", 0.8333, 0.8333, 0.0702], ["C", 0.6667, 1.0, 0.0702], ["C", 0.8333, 0.3333, 0.0702], ["C", 0.0, 0.6667, 0.0702], ["C", 0.0, 0.1667, 0.0702], ["Si", 0.1667, 0.5, 0.1124], ["Si", 0.3333, 0.8333, 0.1124], ["Si", 0.1667, 1.0, 0.1124], ["Si", 0.3333, 0.3333, 0.1124], ["Si", 0.5, 0.6667, 0.1124], ["Si", 0.5, 0.1667, 0.1124], ["Si", 0.6667, 0.5, 0.1124], ["Si", 0.8333, 0.8333, 0.1124], ["Si", 0.6667, 1.0, 0.1124], ["Si", 0.8333, 0.3333, 0.1124], ["Si", 0.0, 0.6667, 0.1124], ["Si", 0.0, 0.1667, 0.1124], ["C", 0.1667, 0.6667, 0.1265], ["C", 0.3333, 0.0, 0.1265], ["C", 0.1667, 0.1667, 0.1265], ["C", 0.3333, 0.5, 0.1265], ["C", 0.5, 0.8333, 0.1265], ["C", 0.5, 0.3333, 0.1265], ["C", 0.6667, 0.6667, 0.1265], ["C", 0.8333, 0.0, 0.1265], ["C", 0.6667, 0.1667, 0.1265], ["C", 0.8333, 0.5, 0.1265], ["C", 0.0, 0.8333, 0.1265], ["C", 0.0, 0.3333, 0.1265], ["Si", 0.1667, 0.6667, 0.1687], ["Si", 0.3333, 0.0, 0.1687], ["Si", 0.1667, 0.1667, 0.1687], ["Si", 0.3333, 0.5, 0.1687], ["Si", 0.5, 0.8333, 0.1687], ["Si", 0.5, 0.3333, 0.1687], ["Si", 0.6667, 0.6667, 0.1687], ["Si", 0.8333, 0.0, 0.1687], ["Si", 0.6667, 0.1667, 0.1687], ["Si", 0.8333, 0.5, 0.1687], ["Si", 0.0, 0.8333, 0.1687], ["Si", 0.0, 0.3333, 0.1687], ["C", 1.0, 0.5, 0.1826], ["C", 0.1667, 0.8333, 0.1826], ["C", 0.0, 0.0, 0.1826], ["C", 0.1667, 0.3333, 0.1826], ["C", 0.3333, 0.6667, 0.1826], ["C", 0.3333, 0.1667, 0.1826], ["C", 0.5, 0.5, 0.1826], ["C", 0.6667, 0.8333, 0.1826], ["C", 0.5, 1.0, 0.1826], ["C", 0.6667, 0.3333, 0.1826], ["C", 0.8333, 0.6667, 0.1826], ["C", 0.8333, 0.1667, 0.1826], ["Si", 1.0, 0.5, 0.2249], ["Si", 0.1667, 0.8333, 0.2249], ["Si", 0.0, 0.0, 0.2249], ["Si", 0.1667, 0.3333, 0.2249], ["Si", 0.3333, 0.6667, 0.2249], ["Si", 0.3333, 0.1667, 0.2249], ["Si", 0.5, 0.5, 0.2249], ["Si", 0.6667, 0.8333, 0.2249], ["Si", 0.5, 1.0, 0.2249], ["Si", 0.6667, 0.3333, 0.2249], ["Si", 0.8333, 0.6667, 0.2249], ["Si", 0.8333, 0.1667, 0.2249], ["C", 0.1667, 0.6667, 0.239], ["C", 0.3333, 0.0, 0.239], ["C", 0.1667, 0.1667, 0.239], ["C", 0.3333, 0.5, 0.239], ["C", 0.5, 0.8333, 0.239], ["C", 0.5, 0.3333, 0.239], ["C", 0.6667, 0.6667, 0.239], ["C", 0.8333, 0.0, 0.239], ["C", 0.6667, 0.1667, 0.239], ["C", 0.8333, 0.5, 0.239], ["C", 0.0, 0.8333, 0.239], ["C", 0.0, 0.3333, 0.239], ["H", 0.1667, 0.6667, 0.2628], ["H", 0.3333, 0.0, 0.2628], ["H", 0.1667, 0.1667, 0.2628], ["H", 0.3333, 0.5, 0.2628], ["H", 0.5, 0.8333, 0.2628], ["H", 0.5, 0.3333, 0.2628], ["H", 0.6667, 0.6667, 0.2628], ["H", 0.8333, 0.0, 0.2628], ["H", 0.6667, 0.1667, 0.2628], ["H", 0.8333, 0.5, 0.2628], ["H", 0.0, 0.8333, 0.2628], ["H", 0.0, 0.3333, 0.2628], ["O", 0.835, 0.7025, 0.6479], ["O", 0.1197, 0.1437, 0.6965], ["O", 0.1941, 0.4812, 0.7523], ["O", 0.6136, 0.1323, 0.6972], ["O", 0.8036, 0.1223, 0.9631], ["O", 0.0701, 0.0323, 0.7622], ["Al", 0.0036, 0.3609, 0.7344], ["O", 0.4722, 0.8226, 0.8652], ["O", 0.6083, 0.3356, 0.9242], ["O", 0.9989, 0.0071, 0.9644], ["Al", 0.1449, 0.9269, 0.8658], ["O", 0.4311, 0.5297, 0.8544], ["Al", 0.6746, 0.6702, 0.9401], ["O", 0.1369, 0.4118, 0.8134], ["O", 0.5383, 0.6852, 0.7436], ["Al", 0.8134, 0.4692, 0.7767], ["Al", 0.6626, 0.0134, 0.6721], ["O", 0.6502, 0.8306, 0.6485], ["Al", 0.8413, 0.7396, 0.8896], ["Ti", 0.3074, 0.427, 0.7832], ["Ti", 0.1155, 0.576, 0.8164], ["O", 0.3853, 0.5414, 0.6989], ["O", 0.3168, 0.9392, 0.8619], ["O", 0.6456, 0.3186, 0.6481], ["O", 0.6451, 0.0535, 0.9019], ["O", 0.0182, 0.5079, 0.6484], ["O", 0.1467, 0.334, 0.6486], ["O", 0.7462, 0.1113, 0.7851], ["O", 0.1699, 0.0319, 0.9023], ["Al", 0.1467, 0.1893, 0.8993], ["O", 0.2977, 0.8303, 0.9181], ["O", 0.1668, 0.8215, 0.9629], ["O", 0.3367, 0.1615, 0.6502], ["O", 0.3848, 0.3891, 0.7497], ["O", 0.1951, 0.623, 0.7008], ["O", 0.7393, 0.7766, 0.862], ["Ti", 0.8585, 0.0002, 0.9418], ["Al", 0.8422, 0.1827, 0.8888], ["Al", 0.3478, 0.34, 0.8459], ["O", 0.8108, 0.9814, 0.6932], ["O", 0.3061, 0.1247, 0.9625], ["O", 0.9546, 0.5627, 0.8036], ["Al", 0.0048, 0.1887, 0.6722], ["O", 0.3112, 0.6481, 0.9627], ["Ti", 0.5039, 0.4932, 0.7201], ["O", 0.7458, 0.5837, 0.9112], ["O", 0.29, 0.273, 0.808], ["O", 0.6624, 0.6976, 0.6939], ["Al", 0.6047, 0.1489, 0.7895], ["Al", 0.6647, 0.8314, 0.7185], ["O", 0.6673, 0.3267, 0.794], ["Al", 0.3418, 0.9115, 0.7804], ["Ti", 0.9962, 0.0279, 0.7269], ["Ti", 0.3291, 0.4878, 0.9361], ["O", 0.2361, 0.9758, 0.7942], ["O", 0.0025, 0.1319, 0.8078], ["Al", 0.4414, 0.9412, 0.8918], ["Al", 0.1694, 0.6599, 0.9396], ["O", 0.3387, 0.8161, 0.7457], ["O", 0.8635, 0.0878, 0.856], ["Al", 0.0788, 0.518, 0.885], ["Ti", 0.8645, 0.0521, 0.7778], ["O", 0.1697, 0.2586, 0.8626], ["Al", 0.8328, 0.8278, 0.6724], ["Ti", 0.6624, 0.7035, 0.7775], ["Ti", 0.6341, 0.1772, 0.9344], ["Ti", 0.2648, 0.983, 0.9346], ["Al", 0.8683, 0.9381, 0.8387], ["O", 0.2795, 0.7441, 0.8037], ["O", 0.0077, 0.5866, 0.9126], ["O", 0.437, 0.096, 0.9114], ["O", 0.0592, 0.9778, 0.8377], ["O", 0.1981, 0.3545, 0.9631], ["O", 0.3349, 0.6428, 0.6494], ["O", 0.1605, 0.8656, 0.6489], ["O", 0.2085, 0.5272, 0.9129], ["O", 0.4868, 0.9895, 0.8098], ["O", 0.8319, 0.1493, 0.65], ["Al", 0.028, 0.2554, 0.8395], ["O", 0.9986, 0.769, 0.8759], ["O", 0.8022, 0.6341, 0.9638], ["O", 0.8953, 0.4222, 0.7485], ["O", 0.4444, 0.2762, 0.8641], ["O", 0.5263, 0.3558, 0.7007], ["O", 0.8142, 0.8407, 0.9183], ["O", 0.4891, 0.0755, 0.7566], ["O", 0.0287, 0.3408, 0.6956], ["O", 0.7907, 0.8892, 0.7482], ["O", 0.1634, 0.632, 0.8549], ["O", 0.5035, 0.5126, 0.6468], ["Ti", 0.8273, 0.4818, 0.9328], ["O", 0.5335, 0.87, 0.7024], ["Al", 0.1443, 0.4936, 0.6705], ["Ti", 0.538, 0.6907, 0.8732], ["O", 0.7272, 0.3321, 0.9667], ["O", 0.9684, 0.1437, 0.9118], ["O", 0.7327, 0.5916, 0.7681], ["O", 0.5075, 0.0327, 0.9631], ["O", 0.4719, 0.5775, 0.7953], ["Al", 0.5005, 0.6502, 0.6668], ["Al", 0.1482, 0.0706, 0.8009], ["Al", 0.3732, 0.8536, 0.8355], ["O", 0.0078, 0.5295, 0.9636], ["O", 0.9897, 0.875, 0.6987], ["O", 0.9941, 0.0073, 0.6491], ["O", 0.8214, 0.3066, 0.9164], ["O", 0.5057, 0.5283, 0.9624], ["O", 0.6878, 0.8264, 0.9638], ["Al", 0.4563, 0.2756, 0.9016], ["O", 0.954, 0.1756, 0.7435], ["O", 0.3291, 0.0301, 0.6995], ["Ti", 0.5132, 0.2159, 0.6756], ["O", 0.774, 0.8623, 0.8042], ["Ti", 0.4555, 0.9909, 0.7204], ["Ti", 0.1618, 0.991, 0.6764], ["Ti", 0.3139, 0.6422, 0.7284], ["O", 0.3209, 0.3235, 0.9146], ["O", 0.5209, 0.0087, 0.6484], ["O", 0.5191, 0.6409, 0.9132], ["O", 0.971, 0.3467, 0.8677]]}, "definitions": "The barrier for holes is the channel's valence edge less the insulator's, and that for electrons is the insulator's conduction edge less the channel's. By our own rule, the glass's valence edge passes over one filled level for every 20 anions, which in oxides usually puts it 0.2 to 0.7 eV under the highest, and with nitrogen can put it further. Its conduction edge passes over up to as many empty levels that are spread over fewer than ten atoms.", "run_times": ["r²SCAN and HSE06 on the channel's crystal (8 atoms): 8 s on 16 vCPUs (Intel Xeon).", "melt, quench and vibrations of the glass with PET-MAD, 6 runs (116 atoms): 2,642 to 3,675 s each on 4 vCPUs (AMD EPYC).", "r²SCAN relaxation of the glass in the DFT code, 6 runs (116 atoms): 158 to 396 s each on 16 vCPUs (AMD EPYC, Intel Xeon).", "levels of the glass in the DFT code, once with HSE06 and twice with dielectric-dependent PBE0, 6 runs (116 atoms): 231 to 496 s each on 16 vCPUs (AMD EPYC, Intel Xeon).", "melt and quench of the insulator on the channel with PET-MAD, 10 runs (288 atoms): 1,000 to 1,535 s each on 16 vCPUs (AMD EPYC, Intel Xeon).", "r²SCAN relaxation of the stack in the DFT code, 10 runs (384 atoms): 175 to 485 s each on 16 vCPUs (AMD EPYC, Intel Xeon)."]}